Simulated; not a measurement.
{"formula": "Sr2YNi9", "space_group": "R-3m", "property": "plasma frequency and Fermi velocity", "method": {"name": "r²SCAN", "program": "The DFT code and BoltzTraP2 26.3.1", "known_error": "In our tests on 28 metals, its plasma frequencies missed the measured ones by 13% in the median and were mostly too high, most of all in the magnets Fe and FeSn, at 1.7 and 2.6 times the measured."}, "notes": ["BoltzTraP2 interpolated the bands from 396 irreducible k-points. The sums over the Fermi surface are at 300 K, without spin–orbit coupling. The plasma frequency is Drude's, unscreened. All electrons are taken to have one mean free path λ, which isn't calculated. Correlations that make electrons heavier are left out.", "These are the figures of the magnetic order that is given, and can change much with that order.", "The remaining notes are on the crystal's structure and ground state.", "r²SCAN can give a metal moments that are too large, or that the real one lacks, and can choose the wrong order."], "caution": "The crystal's structure or ground state is in some doubt; see the notes after the results.", "values": {"plasma_frequency_eV": 2.81, "rms_fermi_velocity_1e5_m_per_s": 2.67, "resistivity_times_mean_free_path_1e-16_ohm_m2": 18.2, "lowest_plasma_frequency_eV": 2.23, "highest_plasma_frequency_eV": 3.06, "resistivity_times_mean_free_path_along_best_axis_1e-16_ohm_m2": 15.9, "resistivity_times_mean_free_path_along_worst_axis_1e-16_ohm_m2": 25.9, "spin_polarisation_of_current_percent": 0}, "structure": {"cell": {"a": 4.985, "c": 24.922}, "sites": [["Sr", "6c", 0, 0, 0.1403], ["Y", "3a", 0, 0, 0], ["Ni", "3b", 0, 0, 0.5], ["Ni", "6c", 0, 0, 0.3322], ["Ni", "18h", 0.1648, 0.8352, 0.4102]], "relaxed_in": "r²SCAN", "starting_structure": "a calculated one from the Alexandria database"}, "ground_state": {"method": "r²SCAN", "program": "dft", "energy_above_hull_meV_per_atom": 84, "magnetic_order": "ferromagnetic", "kind_of_order_is_decided_in_this_method": false}, "notes_on_the_results": {"notes": ["The plasma frequency is 3.06 eV in the ab plane and 2.23 along c, with a root mean square of 2.81.", "The resistivity times λ is 15.9 × 10⁻¹⁶ Ω m² in the ab plane and 25.9 along c, with a harmonic mean of 18.2.", "The mean plasma frequency is 1.98 eV for the majority spin and 1.99 eV for the minority spin, which add in squares. In these sums the two spins have 0.17 and 0.47 states per eV and atom, with root-mean-square velocities of 3.67 and 2.20 × 10⁵ m/s. With one relaxation time, the current's spin polarisation is 0%.", "The remaining notes are on the crystal's structure and ground state.", "The magnetic order is undecided, since the lowest states are too close to rank with confidence."]}, "run_times": {"this_property": ["r²SCAN single point with band energies, 5 runs (12 atoms, 512 k-points, spin-polarised): from 13 s (bands at 58 k-points) to 91 s (bands at 320 k-points) on 16 vCPUs, summing to 3.4 min.", "BoltzTraP2, band interpolation and Boltzmann transport, 3 runs (12 atoms): from 6 s (19 bands, 58 irreducible k-points) to 7 s (19 bands, 396 irreducible k-points) on 4 vCPUs (Intel Xeon), summing to 20 s.", "Together these used 56 vCPU-minutes."]}}